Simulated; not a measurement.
{"fragment": "Al(CH3)2Cl", "formula": "AlC2H6Cl", "face": "Co(0001)", "about": "Part of a network of reactions for the thermal atomic layer deposition of Co on itself. The slab was cut from the crystal at rev-vdW-DF2's lattice (a = 2.478, c = 4.003 Å), and is 6.0 Å thick, with its lowest 50% of atoms held. It's a magnet in rev-vdW-DF2, with up to 1.7 μB on an atom, and the learned potentials that proposed its structures take no spin. In rev-vdW-DF2's tests of this slab with Cl, CO and an adatom, a finer k-mesh than the energies' moved an energy of adsorption by up to 0.02 eV (1.2%), a wider cell (where the site was the same) by 0.01 eV (0.7%), and more held layers by 0.02 eV (0.9%), where the percentages are of those energies' mean size. r²SCAN+rVV10 makes the clean slab a stronger magnet than rev-vdW-DF2 does (1.80 μB an atom against 1.67), and can stand apart on it: counted from CH₄ and H₂, it puts a C atom 0.67 eV higher, against at most 0.13 on the pure metals without spin.", "method": "Plane-wave PAW DFT. rev-vdW-DF2 made the structures and vibrations, from starts that learned potentials proposed, and r²SCAN+rVV10, optB88-vdW and RPBE are single points on those structures. optB88-vdW is close kin to rev-vdW-DF2, so their agreement shows little, and RPBE has no dispersion, so it binds large fragments too weakly. A star marks what is adsorbed. Each fragment is alone in its cell on a clean face, where a film that grows is crowded and rough. Energies are electronic, with no zero-point energy unless they say so. The slab is Co64, with its lowest 32 atoms held, in a cell of 0.85 nm² by 25 Å, with a dipole correction. Its k-mesh is 2×2 shifted for structures and 3×3 shifted for energies, which are extrapolated from a Gaussian smearing of 0.2 eV. Each energy had a search for lower electronic states. rev-vdW-DF2's also tested for a magnet, and the other methods have spin only where it found one. Free molecules and solids were relaxed in rev-vdW-DF2 too, in cells and meshes of their own, and each method has one cutoff for them and the slab. Atoms count as bonded within 1.22 times the sum of their covalent radii plus 0.1 Å, and hollows of different stacking aren't told apart. Wavenumbers are with the slab held still, so by the reduced mass the stretch of a bond to one of its atoms is too low, by up to about half where that atom is much the lighter.", "search": "The learned potential PET-MAD relaxed 112 starts, which were made by bringing the free molecule down onto the face, so a form that lies behind a barrier isn't among them. It then tried 64 changes to the lowest. Another learned potential relaxed 144 more starts. DFT relaxed 4 of the proposed structures.", "known_errors": ["Against 9 binding energies of H, O and small molecules on Ru, Rh and Ir, derived from measurements, the mean absolute error was 0.33 eV (29% of the mean size) in rev-vdW-DF2, 0.49 (43%) in r²SCAN+rVV10, 0.33 (29%) in optB88-vdW and 0.29 (25%) in RPBE. In rev-vdW-DF2, all of them were too strong. RPBE's error is mostly that of NH₃ and two alkanes, which it binds too weakly or not at all. In rev-vdW-DF2, 7 differences between them of over 0.2 eV (0.61 on average) were 25% off, and 100% had the right sign. So rev-vdW-DF2 missed our pass mark (0.2 eV and 25%, with differences under 50% off and 85% right in sign). Trends between faces are barely tested. No measured case had a halogen, a precursor or a large ligand, or was on Mo or a compound.", "In all 26 whole reactions that were checked against tabulated enthalpies (of metal halides, carbonyls and RuO₄), all four methods put the way from the gaseous precursor to the film too far uphill, by a mean 1.6 to 1.9 eV a molecule (47% to 57% of the mean size). Their spread doesn't show this error, and how it's shared among the steps is unknown.", "A random 75 early fragments were searched again, about three times as hard and from another seed. In rev-vdW-DF2 that found a state over 0.1 eV lower (3% of a mean formation energy) in 6 of them, by at most 0.8 eV. The larger ones among them had had about 50 to 65 starts on PET-MAD, where later ones have 112."], "first_starts_that_became_something_else_on_PET-MAD": {"Al(CH3)* + CH3* + Cl*": 103, "Al(CH3)Cl* + CH3*": 7, "Al(CH3)2* + Cl*": 1}, "doubts": ["Some of these results are doubtful; see the notes after them."], "notes_on_the_results": {"doubts": ["It has a pose in rev-vdW-DF2 that counts as broken, though its Al–Cl distance is only 2.98 Å, so whether it stays whole depends on where a bond is taken to end."]}, "run_times": ["a search for a fragment's poses with the learned potential PET-MAD (74 atoms): 1,837 s on 16 vCPUs (Intel Xeon).", "relaxations with a learned potential, and not DFT (74 atoms): 17 s on one shared H100.", "rev-vdW-DF2 relaxation of a slab, 5 runs (64 to 74 atoms): 82 to 1,129 s each on 16 vCPUs (AMD EPYC, Intel Xeon).", "rev-vdW-DF2 single point on a slab, with a search for lower electronic states, 2 runs (64 atoms): 125 to 431 s each on 16 vCPUs (AMD EPYC, Intel Xeon).", "r²SCAN+rVV10 single point on a slab, with a search for lower electronic states (64 atoms): 301 s on 16 vCPUs (AMD EPYC).", "optB88-vdW single point on a slab, with a search for lower electronic states (64 atoms): 136 s on 16 vCPUs (AMD EPYC).", "RPBE single point on a slab, with a search for lower electronic states (64 atoms): 103 s on 16 vCPUs (AMD EPYC)."]}